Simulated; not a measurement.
{"formula": "Cd3GeSe2F6", "space_group": "C2/m", "property": "band gap", "method": {"name": "HSE06, without phonons or spin–orbit coupling, but for the values that name the coupling", "program": "dft", "known_error": "In our tests on 150 semiconductors to which it gave 1 to 4 eV, HSE06 missed the measured gap by 0.3 eV on average, and was up to about 1 eV too narrow in ionic ones."}, "notes": ["HSE06's band edges were sought on its k-mesh, at points where the ground state's bands lie at or near their edges, and where its own levels pointed to a narrower gap. So a place that symmetry doesn't fix is usually taken from those bands, and is only rough.", "Coordinates of k are in the reciprocal axes of the conventional cell."], "structure": {"cell": {"a": 12.918, "b": 6.89, "c": 4.635, "beta": 93.38}, "sites": [["Cd", "2a", 0, 0, 0], ["Cd", "4f", 0.25, 0.25, 0.5], ["Ge", "2d", 0, 0.5, 0.5], ["Se", "4i", 0.1935, 0, 0.1223], ["F", "4i", 0.3821, 0, 0.6924], ["F", "8j", 0.057, 0.3099, 0.7275]], "relaxed_in": "r²SCAN", "starting_structure": "a calculated one from the Alexandria database"}, "values": {"band_gap_eV": 3.03, "gap_type": "indirect", "valence_top_at": "near k = (1, 0.28, 0)", "conduction_bottom_at": "Γ", "least_direct_gap_eV": 3.13, "least_direct_gap_at": "Γ", "band_gap_with_spin_orbit_eV": 3.02}, "ground_state": {"method": "r²SCAN", "program": "dft", "energy_above_hull_meV_per_atom": 49, "band_gap_eV": 2.47, "magnetic_order": "none"}, "notes_on_the_results": {"notes": ["The gap with spin–orbit coupling is HSE06's, less the 0.01 eV that the coupling takes from the gap in r²SCAN on this structure."]}, "run_times": {"this_property": ["HSE06 single point with band energies (12 atoms, 48 k-points, bands at 5 k-points): 19 s on 16 vCPUs (AMD EPYC).", "r²SCAN+SOC single point with band energies (12 atoms, 48 k-points, with a search for the band edges over many further k-points): 16 s on 16 vCPUs (Intel Xeon).", "Together these used 9.3 vCPU-minutes.", "Of these, the runs added for a study of the band edges with spin–orbit coupling (methods run: r²SCAN+SOC) used 4.3 vCPU-minutes.", "A calculation may also rest on runs that weren't added for it."]}}